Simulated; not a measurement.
{"formula": "Tl2Cu2TeO6", "space_group": "C2/m", "property": "refractive index and optical absorption", "method": {"name": "r²SCAN by independent particles, moved to HSE06's gap, without excitons, local fields, phonons or spin–orbit coupling", "program": "dft", "known_error": "We have no test on magnets, and in our tests on 54 other crystals with direct gaps over 1.2 eV, it missed the refractive index measured below the gap by 3% on average."}, "notes": ["In a magnet one shift for all transitions is crude, and those within an ion's own shell, which colour many such crystals, are missing. If p, d or f levels of Tl and Te form a band edge, spin–orbit coupling mixes them, which can brighten a weak or forbidden transition, though not one that parity forbids.", "The onsets share the error of HSE06's gap. In our tests on nine magnetic oxides of copper, HSE06's gap was always wider than the measured one, by 1.4 eV on average.", "Coordinates of k are in the reciprocal axes of the conventional cell.", "The remaining notes are on the crystal's structure and ground state.", "r²SCAN binds monovalent Cu in oxides too weakly against divalent Cu and the metal, by about 0.1 eV for each Cu atom in our test against measurement. So it makes Cu₂O unstable against CuO and Cu, though the real one is stable.", "r²SCAN can choose the wrong magnetic order, or give one to a crystal that really has none."], "caution": "Some of these results are doubtful; see the notes after them.", "values": {"refractive_index_at_long_wavelengths": 2.29, "electronic_permittivity": 5.22, "refractive_index_at_589_nm": 2.47, "refractive_index_at_589_nm_by_polarisation": {"at 11° from c": 2.35, "at 12° from a": 2.44, "along b": 2.61}, "birefringence_at_long_wavelengths": 0.182, "birefringence_at_589_nm": 0.267, "abbe_number": null, "onset_of_direct_absorption_at_1_per_μm_eV": 2.81, "onset_above_band_gap_eV": 0.56, "onset_of_direct_absorption_at_10_per_μm_eV": 2.82, "direct_absorption_at_589_nm_per_μm": 0, "efficiency_of_an_ideal_solar_cell_0.5_μm_thick_by_direct_absorption_percent": 5.4}, "structure": {"cell": {"a": 5.858, "b": 8.758, "c": 7.054, "beta": 112.79}, "sites": [["Tl", "4g", 0, 0.183, 0], ["Cu", "4h", 0, 0.3339, 0.5], ["Te", "2c", 0, 0, 0.5], ["O", "4i", 0.2565, 0, 0.3769], ["O", "8j", 0.1804, 0.1635, 0.6784]], "relaxed_in": "r²SCAN", "starting_structure": "a calculated one, made by putting other elements into a structure from the Materials Project or the Crystallography Open Database and relaxing it with the learned potential PET-OMat"}, "ground_state": {"method": "r²SCAN", "program": "dft", "energy_above_hull_meV_per_atom": 54, "magnetic_order": "antiferromagnetic"}, "notes_on_the_results": {"notes": ["Every transition is moved up by 1.21 eV, which makes the least direct gap 2.81 eV, as in HSE06. The band gap in HSE06 is 2.25 eV, and without phonons nothing is absorbed between the two.", "The transition across r²SCAN's least direct gap, at a point near k = (0.29, 0.96, −0.17), is weak: its Kane energy 2|p|²/m is 0.12 eV, as a mean over polarisations. No transition at that point up to 3.0 eV higher has a mean Kane energy of 1 eV. But absorption is strong just above that gap, so the transition across the least direct gap doesn't describe the edge.", "Up to 10 eV, the mean ε₂, smoothed by 0.1 eV, has peaks of 4.1 at 2.9 eV, 6.0 at 5.8 eV and 3.6 at 7.9 eV.", "The mean index rises by 0.2474 from 656 to 486 nm, for an Abbe number of 5.9, which doesn't count, since with phonons the crystal would absorb some of that light across its indirect gap.", "Sunlight (AM1.5G) offers 9.8 mA/cm² above the band gap of 2.25 eV, of which a film 500 nm thick on a mirror, with no reflection at its front, absorbs 3.1 by direct transitions. With only the radiative loss of a perfect absorber with that gap, a film's efficiency would be 5.4%. With so indirect a gap a real film also absorbs with a phonon's help, as silicon does, and could be far more efficient.", "The remaining notes are on the crystal's structure and ground state.", "Without a U, the gap in r²SCAN of a compound with moments on an open d shell can be several times too narrow."]}, "run_times": {"this_property": ["HSE06 single point with band energies (11 atoms, 45 k-points, bands at 15 k-points, spin-polarised): 64 s on 16 vCPUs (Intel Xeon).", "r²SCAN single point with independent-particle optics (11 atoms, 245 k-points, 94 bands, k·p interpolation between the k-points, spin-polarised): 88 s on 16 vCPUs (Intel Xeon).", "r²SCAN single point with independent-particle optics (11 atoms, 245 k-points, 1 k-point for the optics, 17 empty bands, spin-polarised): 25 s on 16 vCPUs (AMD EPYC).", "Together these used 47 vCPU-minutes."]}}